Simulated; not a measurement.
{"series": "Crystals in I4/mmm with 2 Ge, 2 Ni and 1 X in the primitive cell (further candidates)", "what_changes": "the element X, and at times its site or the structure's type", "about": "These values are gathered from the members' own records, and the series may have further members that aren't given here. A pair of members is compared in the methods that have both. The methods disagree on it if two put it in opposite orders, each by more than any stated margin, and it's otherwise too close to tell if one is within that margin. Signs are counted likewise. A percentage is null where the mean size is within the margin. Agreement between methods doesn't show that they're right.", "quantities": [{"quantity": "the mean ρλ at 295 K, in 1e-16 Ω m²", "methods_and_checks": ["Plane-wave PAW DFT, on perfect crystals, each at its functional's own 0 K lattice."], "members": [{"member": "CaNi2Ge2 (space group I4/mmm)", "note": "In HSE06 the program warned of a possible lower state, with a gap or unpaired spins, though true metals can get that warning too. A search of the primitive cell found one 46 meV an atom lower, with moments of up to 0.64 µB. All other HSE06 values here are of the higher state. In HSE06 the lower one's mean ρλ is 13.1e-16 Ω m², or 1.35 times the higher one's. Hybrids tend to overstate metals' magnetism, and no finer mesh was tried, so the real crystal may have no such state.", "r²SCAN": 9.8, "PBEsol": 9.63, "RPBE": 10.1, "r²SCAN with spin–orbit coupling": 9.84, "LAK": 9.78, "TASK": 9.9, "HSE06": 9.68}, {"member": "YNi2Ge2 (space group I4/mmm)", "note": "In HSE06 the program warned of a possible lower state, with a gap or unpaired spins, though true metals can get that warning too. A search of the primitive cell found one 31 meV an atom lower, with moments of up to 0.71 µB. All other HSE06 values here are of the higher state. In HSE06 the lower one's mean ρλ is 15.5e-16 Ω m², or 1.42 times the higher one's. Hybrids tend to overstate metals' magnetism, and no finer mesh was tried, so the real crystal may have no such state.", "r²SCAN": 11.2, "PBEsol": 10.9, "RPBE": 11.4, "r²SCAN with spin–orbit coupling": 11.2, "LAK": 11.2, "TASK": 11.3, "HSE06": 10.9}, {"member": "LuNi2Ge2 (space group I4/mmm)", "r²SCAN": 10.7, "PBEsol": 10.4, "RPBE": 11.1, "r²SCAN with spin–orbit coupling": 10.8, "LAK": 10.7, "TASK": 10.8, "HSE06": 10.5}], "agreement": {"margin": 0.05, "all methods": {"on_each_member's_sign": {"agree": 3, "disagree": 0}, "on_each_pair's_order": {"agree": 3, "disagree": 0}}, "PBEsol against r²SCAN": {"on_each_member's_sign": {"agree": 3, "disagree": 0}, "on_each_pair's_order": {"agree": 3, "disagree": 0}, "mean_difference": -0.257, "mean_absolute_difference_as_percent_of_the_mean_size": 2.4, "mean_absolute_difference_in_changes_between_members_as_percent_of_their_mean_size": 9.3}, "RPBE against r²SCAN": {"on_each_member's_sign": {"agree": 3, "disagree": 0}, "on_each_pair's_order": {"agree": 3, "disagree": 0}, "mean_difference": 0.3, "mean_absolute_difference_as_percent_of_the_mean_size": 2.8, "mean_absolute_difference_in_changes_between_members_as_percent_of_their_mean_size": 14.3}, "r²SCAN with spin–orbit coupling against r²SCAN": {"on_each_member's_sign": {"agree": 3, "disagree": 0}, "on_each_pair's_order": {"agree": 3, "disagree": 0}, "mean_difference": 0.0467, "mean_absolute_difference_as_percent_of_the_mean_size": 0.4, "mean_absolute_difference_in_changes_between_members_as_percent_of_their_mean_size": 7.1}, "LAK against r²SCAN": {"on_each_member's_sign": {"agree": 3, "disagree": 0}, "on_each_pair's_order": {"agree": 3, "disagree": 0}, "mean_difference": -0.00667, "mean_absolute_difference_as_percent_of_the_mean_size": 0.1, "mean_absolute_difference_in_changes_between_members_as_percent_of_their_mean_size": 1.4}, "TASK against r²SCAN": {"on_each_member's_sign": {"agree": 3, "disagree": 0}, "on_each_pair's_order": {"agree": 3, "disagree": 0}, "mean_difference": 0.1, "mean_absolute_difference_as_percent_of_the_mean_size": 0.9, "mean_absolute_difference_in_changes_between_members_as_percent_of_their_mean_size": 0.0}, "HSE06 against r²SCAN": {"on_each_member's_sign": {"agree": 3, "disagree": 0}, "on_each_pair's_order": {"agree": 3, "disagree": 0}, "mean_difference": -0.207, "mean_absolute_difference_as_percent_of_the_mean_size": 2.0, "mean_absolute_difference_in_changes_between_members_as_percent_of_their_mean_size": 12.9}}}, {"quantity": "the bulk's mean phonon-limited resistivity at 295 K, in µΩ cm", "methods_and_checks": ["Plane-wave PAW DFT, on perfect crystals, each at its functional's own 0 K lattice. The linearised Boltzmann equation was solved with harmonic phonons and their couplings from density-functional perturbation theory. It leaves out thermal expansion, anharmonicity, defects, and scattering by other electrons or by spins. A mean resistivity is that of the mean conductivity. A mean free path is the Fermi surface's ρλ over the resistivity, unless it's weighted by the current. This method missed its lab check. At room temperature the main method differed from the measured phonon-limited resistivities of 10 compounds by a factor of 1.6 on average (7 too low). Studies of one compound can differ by 70%. It differed from 16 less certain values, most of which include defects' resistance, by a factor of 1.9 on average (15 too low)."], "members": [{"member": "CaNi2Ge2 (space group I4/mmm)", "r²SCAN": 18.3, "PBEsol": 17.4, "RPBE": 20.5}, {"member": "YNi2Ge2 (space group I4/mmm)", "r²SCAN": 22.2, "PBEsol": 22.2, "RPBE": 24.7, "r²SCAN with spin–orbit coupling": 22.4}, {"member": "LuNi2Ge2 (space group I4/mmm)", "r²SCAN": 23.1, "PBEsol": 23.0, "RPBE": 25.2, "r²SCAN with spin–orbit coupling": 23.6}], "agreement": {"margin": 0.05, "all methods": {"on_each_member's_sign": {"agree": 3, "disagree": 0}, "on_each_pair's_order": {"agree": 3, "disagree": 0}}, "PBEsol against r²SCAN": {"on_each_member's_sign": {"agree": 3, "disagree": 0}, "on_each_pair's_order": {"agree": 3, "disagree": 0}, "mean_difference": -0.333, "mean_absolute_difference_as_percent_of_the_mean_size": 1.6, "mean_absolute_difference_in_changes_between_members_as_percent_of_their_mean_size": 18.8}, "RPBE against r²SCAN": {"on_each_member's_sign": {"agree": 3, "disagree": 0}, "on_each_pair's_order": {"agree": 3, "disagree": 0}, "mean_difference": 2.27, "mean_absolute_difference_as_percent_of_the_mean_size": 10.7, "mean_absolute_difference_in_changes_between_members_as_percent_of_their_mean_size": 8.3}, "r²SCAN with spin–orbit coupling against r²SCAN": {"on_each_member's_sign": {"agree": 2, "disagree": 0}, "on_each_pair's_order": {"agree": 1, "disagree": 0}, "mean_difference": 0.35, "mean_absolute_difference_as_percent_of_the_mean_size": 1.5, "mean_absolute_difference_in_changes_between_members_as_percent_of_their_mean_size": 33.3}}}, {"quantity": "the mean resistivity of a 10 nm square line with diffuse walls at 295 K, in µΩ cm", "methods_and_checks": ["Plane-wave PAW DFT, on perfect crystals, each at its functional's own 0 K lattice. Each film or square line is a flawless single crystal at 295 K, with the bulk's bands, and with walls that are assumed to scatter every electron diffusely. Grain boundaries, liners, surface states and confinement are left out, so the narrowest widths only show that model's limit. It's solved in the relaxation-time approximation, in which each state takes the transport time of the nearest patch of the Fermi surface in the bulk's full Boltzmann solution for scattering by phonons. A mean is over 192 evenly spread orientations, as for long grains in series. This model passed its lab check on elemental metals' films. With diffuse faces the main method differed from 16 measured rises in resistivity of thin single-crystal films, of 6 elemental metals and nearly all from one laboratory, by 39% on average (12 too low), where our limit for passing is 50%, and gave about half of the one magnet's. It differed from 12 less certain values by a factor of 1.5 on average. An earlier study of this model missed a stricter limit on more films. Lines are unchecked. No compound has a firm check."], "members": [{"member": "CaNi2Ge2 (space group I4/mmm)", "r²SCAN": 28.0, "PBEsol": 26.8, "RPBE": 30.2}, {"member": "YNi2Ge2 (space group I4/mmm)", "r²SCAN": 36.7, "PBEsol": 36.4, "RPBE": 39.3, "r²SCAN with spin–orbit coupling": 36.8}, {"member": "LuNi2Ge2 (space group I4/mmm)", "r²SCAN": 37.1, "PBEsol": 36.7, "RPBE": 39.5, "r²SCAN with spin–orbit coupling": 37.4}], "agreement": {"margin": 0.2, "all methods": {"on_each_member's_sign": {"agree": 3, "disagree": 0}, "on_each_pair's_order": {"agree": 2, "disagree": 0, "too_close_to_tell": 1}}, "PBEsol against r²SCAN": {"on_each_member's_sign": {"agree": 3, "disagree": 0}, "on_each_pair's_order": {"agree": 3, "disagree": 0}, "mean_difference": -0.633, "mean_absolute_difference_as_percent_of_the_mean_size": 1.9, "mean_absolute_difference_in_changes_between_members_as_percent_of_their_mean_size": 9.9}, "RPBE against r²SCAN": {"on_each_member's_sign": {"agree": 3, "disagree": 0}, "on_each_pair's_order": {"agree": 2, "disagree": 0, "too_close_to_tell": 1}, "mean_difference": 2.4, "mean_absolute_difference_as_percent_of_the_mean_size": 7.1, "mean_absolute_difference_in_changes_between_members_as_percent_of_their_mean_size": 4.4}, "r²SCAN with spin–orbit coupling against r²SCAN": {"on_each_member's_sign": {"agree": 2, "disagree": 0}, "on_each_pair's_order": {"agree": 1, "disagree": 0}, "mean_difference": 0.2, "mean_absolute_difference_as_percent_of_the_mean_size": 0.5, "mean_absolute_difference_in_changes_between_members_as_percent_of_their_mean_size": 50.0}}}]}